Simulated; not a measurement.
{"formula": "Pb3GeBr6Cl2", "space_group": "C2/m", "property": "relaxed structure and formation energy", "method": {"name": "r²SCAN+rVV10", "program": "dft"}, "notes": ["A learned potential took the relaxation's first steps, and DFT finished it. No distortion of lower symmetry was looked for, except any that an order of spins or orbitals brings, so the crystal may be unstable against one.", "The values with spin–orbit coupling rest on a further run, with no atom moved. All the others leave it out. In our tests on four compounds of Pb, formation energies lay 0.12 eV per atom below measured enthalpies on average without the coupling, and 0.03 below with it.", "The hull is built from a list of measured and predicted phases of these elements, in the same method. Most of those were relaxed by a learned potential and then loosely by DFT, which in a few left the potential's cell as it was.", "Without spin–orbit coupling, which lowers free atoms of Tl, Pb, Bi and Po, the cohesive energy is too high.", "A label such as Pb1 counts that element's sites, in the structure's order.", "Our list of phases has no other structure of this formula, so none was compared.", "Without spin–orbit coupling, the gap in r²SCAN+rVV10 of a halide of Tl or Pb is typically about 10% too narrow.", "With spin–orbit coupling a gap in r²SCAN+rVV10 is usually too narrow, so it needn't be nearer the real one than the gap without."], "values": {"formation_energy_eV_per_atom": -0.976, "energy_above_hull_meV_per_atom": 68, "cohesive_energy_eV_per_atom": 3.05, "band_gap_eV": 2.42, "gap_is_direct": false, "least_direct_gap_eV": 2.59, "density_g_per_cm3": 5.19, "volume_Å3_per_atom": 33.2, "magnetic_order": "none", "formation_energy_with_spin_orbit_eV_per_atom": -0.902, "band_gap_with_spin_orbit_eV": 1.95, "least_direct_gap_with_spin_orbit_eV": 2.1, "dimensions_of_bonding": 3, "is_polar": false, "nearest_neighbours_Å": {"Ge–Br": 2.81, "Pb–Cl": 2.88}, "neighbours": {"Pb1": "2 Cl at 2.88 Å and 4 Br at 3.02 Å [PbCl₂Br₄ octahedron, angles 84 to 96°]", "Pb2": "2 Cl at 2.90 Å and 4 Br (2 at 3.01 and 2 at 3.02 Å) [PbCl₂Br₄ octahedron, angles 84 to 96°]", "Ge": "6 Br (4 at 2.81 and 2 at 2.82 Å) [GeBr₆ octahedron]", "Br1": "1 Ge at 2.82 Å and 2 Pb at 3.02 Å", "Br2": "1 Ge at 2.81 Å and 2 Pb at 3.01 and 3.02 Å", "Cl": "3 Pb (1 at 2.88 and 2 at 2.90 Å)"}, "lowest_mixture_of_other_formulas": [{"formula": "PbBrCl", "space_group": "Pnma", "share_of_atoms": 0.5, "formation_energy_eV_per_atom": -1.278, "structure_is_from": "the Materials Project"}, {"formula": "GeBr2", "space_group": "P2_1/c", "share_of_atoms": 0.25, "formation_energy_eV_per_atom": -0.563, "structure_is_from": "the Materials Project"}, {"formula": "PbBr2", "space_group": "Pnma", "share_of_atoms": 0.25, "formation_energy_eV_per_atom": -1.055, "structure_is_from": "the Materials Project"}], "energy_above_that_mixture_meV_per_atom": 68}, "structure": {"cell": {"a": 14.52, "b": 8.512, "c": 6.453, "beta": 92.6}, "sites": [["Pb", "2a", 0, 0, 0], ["Pb", "4f", 0.25, 0.25, 0.5], ["Ge", "2d", 0, 0.5, 0.5], ["Br", "4i", 0.3481, 0, 0.7582], ["Br", "8j", 0.0809, 0.2638, 0.7528], ["Cl", "4i", 0.1714, 0, 0.2441]], "relaxed_in": "r²SCAN+rVV10", "before_relaxation": {"source": "a calculated one from the Alexandria database", "space_group": "C2/m", "cell": {"a": 14.769, "b": 8.637, "c": 6.621, "beta": 92.64}, "sites": [["Pb", "2a", 0, 0, 0], ["Pb", "4f", 0.25, 0.25, 0.5], ["Ge", "2d", 0, 0.5, 0.5], ["Br", "4i", 0.3482, 0, 0.7489], ["Br", "8j", 0.0807, 0.2631, 0.7496], ["Cl", "4i", 0.1686, 0, 0.2521]]}}, "notes_on_the_results": {"notes": ["Through its 4 Br and 2 Cl, Pb1 shares corners with 8 Pb (Pb–Cl/Br–Pb 127 to 128°) and 4 Ge. Through its 4 Br and 2 Cl, Pb2 shares edges with 2 Pb and 2 Ge, and corners with 4 Pb (Pb–Cl/Br–Pb 127 to 128°). Through its 6 Br, Ge shares edges with 4 Pb, and corners with 4 Pb.", "The formation energy is relative to fcc Pb, diamond Ge, solid Br₂ and Cl₂ molecules.", "No moments survive from a start with parallel spins.", "The band gap is indirect, from the zone-boundary point k = (1, 0, 0) to Γ. The least direct gap lies at Γ. Here k is in the reciprocal axes of the conventional cell."], "on_the_method": {"known_error": "On compounds with a large volume per atom in our tests, it missed measured formation enthalpies by 0.06 eV per atom and volumes by 1.7% on average. Its competing phases and elements may have used any of our builds. Put on one zero, their energies agreed within 0.13 meV per atom in nine of ten, but about one magnetic run in fifty ended in another state."}}, "run_times": {"relaxation_and_ground_state": ["The learned potential PET-MAD, first guess at the structure, which DFT may not use (12 atoms): 11 s on 4 vCPUs (Intel Xeon).", "r²SCAN+rVV10 single point, 2 runs (12 atoms): 12 s (18 k-points) and 21 s (24 k-points, spin-polarised) on 4 vCPUs (Intel Xeon).", "r²SCAN+rVV10 single point (12 atoms, 96 k-points): 9 s on 16 vCPUs (Intel Xeon).", "r²SCAN+rVV10 relaxation (12 atoms, 24 k-points, 6 steps): 15 s on 16 vCPUs (Intel Xeon).", "r²SCAN+rVV10 single point with band energies (12 atoms, 24 k-points, bands at 76 k-points): 21 s on 16 vCPUs (Intel Xeon).", "r²SCAN+rVV10 single point with band energies (12 atoms, 24 k-points, bands at 22 k-points): 25 s on 4 vCPUs (Intel Xeon).", "r²SCAN+rVV10+SOC single point with band energies, 2 runs (12 atoms, 18 k-points): 20 s (with a search for the band edges over many further k-points) and 23 s (bands at 12 k-points) on 16 vCPUs (Intel Xeon).", "Together these used 28 vCPU-minutes."]}}